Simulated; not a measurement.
{"formula": "SbO2F", "space_group": "Cc", "property": "point defect", "of": {"defect": "O vacancy", "site": ["O", "4a", 0.0665, 0.0781, 0.7489]}, "method": {"name": "HSE06 supercell at one k-point, with the atoms held where r²SCAN left them after a search in PBEsol, and corrected for its size", "program": "VASP 6.6.1, with our DFT code for the band gap and the permittivities, and pydefect 0.10.1 for the correction", "known_error": "Seven anion vacancies' levels were 0.5 eV from measured ones on average."}, "notes": ["VASP then ran HSE06 on four of the defect's structures and on the perfect cell, with the atoms held. Those are the states that were stable in r²SCAN or might become so, and the hybrid hasn't tested any other charge. The valence-band top is the perfect cell's highest level, moved by r²SCAN's step from its k-point to the true top, and the gap of 3.2 eV is HSE06's by our DFT code. These values leave out spin–orbit coupling, which hardly changes the ground state's gap.", "The remaining notes are on the crystal's structure and ground state.", "The gap in r²SCAN is typically 20 to 30% too narrow, by our tests."], "caution": "Some of these results are doubtful; see the notes after them.", "values": {"host_band_gap_eV": 3.23, "stable_charges": [2, 0], "further_charges_may_be_stable": true, "transition_levels": [{"charges": "+2/0", "above_valence_band_eV": 2.04, "below_conduction_band_eV": 1.19}]}, "structure": {"cell": {"a": 8.618, "b": 5.17, "c": 5.468, "beta": 124.58}, "sites": [["Sb", "4a", 0, 0.2185, 0], ["O", "4a", 0.0665, 0.0781, 0.7489], ["O", "4a", 0.2403, 0.3804, 0.2622], ["F", "4a", 0.4315, 0.0559, 0.7495]], "relaxed_in": "r²SCAN", "starting_structure": "a calculated one from the Materials Project"}, "ground_state": {"method": "r²SCAN", "program": "our DFT code", "energy_above_hull_meV_per_atom": 24, "magnetic_order": "none"}, "notes_on_the_results": {"notes": ["Charges from +2 to −2 were calculated, in a supercell of 64 atoms whose images lie 10.1 Å apart. There, at one mean-value k-point, away from Γ, VASP relaxed 14 defect structures with PBEsol, and then, with r²SCAN, the best at each charge that the defect held. A relaxation stops, often at its first step in the second functional, once it is predicted to gain under 4 meV more in the first or 8 meV in the second, and that gain is counted. One that runs out of steps may have up to 50 meV left. The size correction (after Kumagai and Oba) uses a static permittivity of 8.8 to 14.1 by axis. Of two sites it is on the one that is lowest at a charge of +2, by 0.05 eV in PBEsol. Its other charges were started only there, and on another site its levels may differ.", "As the Fermi level rises through the gap, the defect's charge goes from +2 to 0. (+2/0) lies 2.04 eV above the valence-band top and 1.19 eV below the conduction-band bottom. It takes more than one electron at once (negative U), and there the charge +1 lies 0.31 eV higher. No negative state was found to be stable in the gap (though the crossing (0/−1) lies only 0.15 eV inside the conduction band).", "Counting from the valence-band top, the study from r²SCAN's energies, in the same gap, has (+2/0) at 2.09 eV.", "At a charge of +2, its 2 nearest Sb (at first 1.91 Å away) move about 0.35 Å outwards. At a charge of 0, its 2 nearest Sb (at first 1.91 Å away) move by up to 0.5 Å inwards.", "The study in r²SCAN has these doubts, which the hybrid hasn't tested. With the Fermi level at the valence-band top, F on O's site and a distant vacancy of F together cost 1.0 eV less, so there this vacancy may turn into such a pair.", "HSE06 often makes so wide a gap too narrow, by a few tenths of an eV or, in the widest, by over 2 eV, so levels may lie further from one edge or both than is given, and one just inside the true gap may be missed.", "The remaining notes are on the crystal's structure and ground state.", "The crystal lies 24 meV per atom above another structure of this formula, one from our own calculations in space group P2_1/c, whose strongest bonds, judged by their lengths, form layers."]}, "run_times": {"this_property": ["Our DFT code, r²SCAN single point (8 atoms, 100 k-points): 8 s on 4 vCPUs (Intel Xeon 6975P-C).", "Our DFT code, HSE06 single point with band energies (8 atoms, 100 k-points, bands at 2 k-points): 24 s on 16 vCPUs (Intel Xeon).", "Our DFT code, r²SCAN single point with band energies (8 atoms, 196 k-points, bands at 4 k-points): 11 s on 4 vCPUs (Intel Xeon).", "Our DFT code, r²SCAN DFPT Γ-point phonons, permittivity and Born charges with their ground state (8 atoms, 144 k-points, further k-points of its own for the field's response): 36 s on 16 vCPUs (Intel Xeon).", "pydefect, finite-size charge corrections, 18 runs: 1 to 3 s each on 4 vCPUs (AMD EPYC), summing to 40 s.", "Its runs, timed or not, include those on the perfect crystal, and the semilocal search for the defect's structures."]}}